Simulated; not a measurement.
{"formula": "FrEuF3", "space_group": "Pm-3m", "property": "relaxed structure and formation energy", "method": {"name": "r²SCAN", "program": "dft", "known_error": "On oxides and halides in our tests, it missed measured formation enthalpies by 0.07 eV per atom and volumes by 1% on average."}, "notes": ["DFT took every step of the relaxation. No distortion of lower symmetry was looked for, except any that an order of spins or orbitals brings, so the crystal may be unstable against one.", "The values with spin–orbit coupling rest on a further run, with no atom moved and the spins started along c. All the others leave it out.", "The hull is built from a list of measured and predicted phases of these elements, in the same method. Most of those were relaxed by a learned potential and then loosely by DFT, which in a few left the potential's cell as it was.", "Our list of phases has no other structure of this formula, so none was compared.", "Nearly all the compounds of Fr from which the hull is built are copies of like elements' compounds, so a missing competing phase is likelier than usual.", "r²SCAN can make the volume of a compound of divalent Eu 5% too small.", "Francium has no stable isotope, so this crystal is radioactive.", "r²SCAN can choose the wrong magnetic order in a metal."], "caution": "Some of these results are doubtful; see the notes after them.", "values": {"formation_energy_eV_per_atom": -3.555, "energy_above_hull_meV_per_atom": 3, "band_gap_eV": 0.0, "states_at_fermi_level_per_eV_per_atom": null, "unenhanced_sommerfeld_coefficient_mJ_per_K2_per_mol_of_atoms": null, "density_g_per_cm3": 6.48, "volume_Å3_per_atom": 22.14, "magnetic_order": "ferromagnetic", "kind_of_order_is_decided_in_this_method": false, "net_moment_μB_per_formula_unit": 6.99, "formation_energy_with_spin_orbit_eV_per_atom": -3.552, "band_gap_with_spin_orbit_eV": 0.0, "states_at_fermi_level_with_spin_orbit_per_eV_per_atom": null, "dimensions_of_bonding": 3, "is_polar": false, "nearest_neighbours_Å": {"Eu–F": 2.4, "Fr–F": 3.4}, "neighbours": {"Fr": "12 F at 3.40 Å [FrF₁₂ cuboctahedron]", "Eu": "6 F at 2.40 Å [EuF₆ octahedron]", "F": "2 Eu at 2.40 Å (180° apart) and 4 Fr at 3.40 Å"}, "lowest_mixture_of_other_formulas": [{"formula": "EuF2", "space_group": "Fm-3m", "share_of_atoms": 0.6, "formation_energy_eV_per_atom": -4.09, "structure_is_from": "the Materials Project"}, {"formula": "FrF", "space_group": "Fm-3m", "share_of_atoms": 0.4, "formation_energy_eV_per_atom": -2.761, "structure_is_by_analogy": true}], "energy_above_that_mixture_meV_per_atom": 3}, "structure": {"cell": {"a": 4.802}, "sites": [["Fr", "1a", 0, 0, 0], ["Eu", "1b", 0.5, 0.5, 0.5], ["F", "3c", 0, 0.5, 0.5]], "relaxed_in": "r²SCAN", "before_relaxation": {"source": "a guess, made by putting other elements into another crystal's structure, with its cell estimated from like compounds, by learned potentials and a fit to DFT's volumes", "space_group": "Pm-3m", "cell": {"a": 4.843}, "sites": [["Fr", "1a", 0, 0, 0], ["Eu", "1b", 0.5, 0.5, 0.5], ["F", "3c", 0, 0.5, 0.5]]}}, "notes_on_the_results": {"notes": ["Through its 6 F, Eu shares corners with 6 Eu (Eu–F–Eu 180°). That count leaves out Fr.", "The formation energy is relative to bcc Fr (a calculated form, as the solid has never been made), distorted bcc Eu (antiferromagnetic in r²SCAN) and F₂ molecules.", "The relaxed crystal is itself among the listed phases, one built by analogy with a form of CsEuF₃.", "The magnetic order is undecided, since the lowest states are too close to rank with confidence.", "It has no gap, as the valence and conduction bands overlap, by at least 0.15 eV. r²SCAN puts europium's filled 4f states too high, which often closes a gap, and then makes its magnetic order unreliable. In that functional the crystal's electrons nearly fill whole bands, so the real one may well be a semiconductor.", "With spin–orbit coupling it has no gap, as the valence and conduction bands, of both spins together, overlap by at least 0.15 eV. Without it there is none, as they touch.", "No value is given for the states at the Fermi level or the Sommerfeld coefficient, since the states vary too steeply with energy there for an average to describe them."]}, "run_times": {"relaxation_and_ground_state": ["r²SCAN single point, 10 runs (spin-polarised): from 10 s (5 atoms, 256 k-points, light settings) to 45 s (5 atoms, 864 k-points) on 4 vCPUs, summing to 3.2 min.", "r²SCAN single point (10 atoms, 432 k-points, spin-polarised): 21 s on 16 vCPUs (Intel Xeon).", "r²SCAN relaxation (5 atoms, 500 k-points, spin-polarised, 4 steps): 90 s on 4 vCPUs (Intel Xeon).", "r²SCAN single point with band energies, 3 runs (5 atoms, 864 k-points, spin-polarised): from 14 s (bands at 2 k-points) to 70 s (bands at 85 k-points) on 4 vCPUs, summing to 1.9 min.", "r²SCAN single point with band energies (5 atoms, 864 k-points, bands at 248 k-points, spin-polarised): 20 s on 16 vCPUs (Intel Xeon).", "r²SCAN single point with density of states (5 atoms, 256 k-points, 2,048-point k-mesh for the density of states, spin-polarised): 11 s on 4 vCPUs (AMD EPYC).", "r²SCAN+SOC single point with density of states (5 atoms, 256 k-points, 2,048-point k-mesh for the density of states): 1.8 min on 16 vCPUs (Intel Xeon).", "r²SCAN+SOC single point with band energies (5 atoms, 256 k-points, bands at 13 k-points): 4.1 min on 4 vCPUs (Intel Xeon).", "Together these used 84 vCPU-minutes."]}}